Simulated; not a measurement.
{"formula": "Mg2TiZn6", "space_group": "P6/mmm", "property": "orbital make-up of the electronic states", "method": {"name": "r²SCAN, with Löwdin's projections of the states", "program": "our DFT code", "known_error": "In our tests on 61 crystals, our DFT code and VASP agreed within 0.05 eV on a centre and 1 point on a share nine times in ten, but another choice of orbitals often changes a share by 10 to 60% of itself, and typically moves a centre by 0.1 eV, or by 0.3 for an early metal's d and 0.7 for a metal's p."}, "notes": ["Our DFT code projects the states on free atoms' orbitals, made orthogonal by Löwdin's method, and our own script averages over energy, so counts and shares are approximate.", "A shell's centre is the mean energy of the middle 80% of its filled states, over all its element's atoms, and its marks are the means around their 10% and 90% points. Its count includes its share of the bonds, so a formally empty shell has one too.", "In our tests against measurement (in arXiv:1505.05245 and arXiv:2007.11150), r²SCAN put the d states of Zn and Cd 1.6 to 3.2 eV too high.", "Energies are from the Fermi level, and states are counted down to −17 eV. A shell may have gaps between its marks, so its centre is a mean and needn't be a level. Weight in a distant band can pull a mark far out, and the centre too.", "Densities of states are of both spins, and are converged to about 5%, except beside narrow peaks and in dips. Those at the Fermi level are averaged over about 0.1 eV, so beside a steep edge they take in its tail.", "The remaining notes are on the crystal's structure and ground state.", "r²SCAN can give a metal moments that are too large, or that the real one lacks, and can choose the wrong order."], "caution": "Some of these results are doubtful; see the notes after them.", "structure": {"cell": {"a": 7.51, "c": 2.917}, "sites": [["Mg", "2c", "1/3", "2/3", 0], ["Ti", "1a", 0, 0, 0], ["Zn", "6k", 0.3304, 0, 0.5]], "relaxed_in": "r²SCAN", "starting_structure": "a calculated one from the Alexandria database"}, "values": {"filled_shells": {"Ti 3d": {"electrons_per_atom": 3.3, "centre_eV": -1.46, "lower_mark_eV": -4.6, "upper_mark_eV": -0.3}, "Zn 3d": {"electrons_per_atom": 10.0, "centre_eV": -7.68, "lower_mark_eV": -8.2, "upper_mark_eV": -7.2}}, "states_at_the_fermi_level_per_eV_per_atom": 0.32, "mean_states_per_eV_per_atom_in_ranges_from_the_fermi_level": {"−1.5 to 0 eV": 0.39, "−0.3 to 0 eV": 0.31, "0 to 0.3 eV": 0.33, "0 to 1.5 eV": 0.4}, "shares_at_the_fermi_level_percent": {"Ti 3d": 35, "Zn 3d": 2, "the rest": 63}, "states_at_the_fermi_level_per_eV_per_atom_of_its_element": {"Ti 3d": 1.0, "Zn 3d": 0.008}}, "ground_state": {"method": "r²SCAN", "program": "our DFT code", "energy_above_hull_meV_per_atom": 57, "magnetic_order": "ferromagnetic"}, "notes_on_the_results": {"notes": ["Within 1.5 eV of the Fermi level the density of states, per eV and atom and averaged over about 0.1 eV, is highest (0.50) at the upper end of that range. Within 1.5 eV of the Fermi level it is lowest (0.30) at −0.10 eV.", "The rest of the states lies in shells that aren't named, such as most elements' outer s, or in no orbital, as between the atoms. At the Fermi level it is so large that the named shells are a poor description. Most metals' empty p shells aren't projected on, so their neighbours' counts and shares take in part of that weight."]}, "run_times": {"this_property": ["Our DFT code, r²SCAN single point with density of states (9 atoms, 432 k-points, 2,200-point k-mesh for the density of states, spin-polarised): 23 s on 16 vCPUs (AMD EPYC)."]}}